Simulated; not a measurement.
{"formula": "TaW3", "space_group": "P2/m", "property": "relaxed structure and formation energy", "method": {"name": "r²SCAN", "program": "dft", "known_error": "On alloys and other crystals with few anions or none in our tests, it missed measured formation enthalpies by 0.05 eV per atom and volumes by 1.5% on average. Its competing phases and elements may have used one too. Put on one zero, their energies agreed within 0.13 meV per atom in nine of ten, but about one magnetic run in fifty ended in another state."}, "notes": ["A learned potential took the relaxation's first steps, and DFT finished it. No distortion of lower symmetry was looked for, except any that an order of spins or orbitals brings, so the crystal may be unstable against one.", "The values with spin–orbit coupling rest on a further run, with no atom moved. All the others leave it out.", "The hull is built from a list of measured and predicted phases of these elements, in the same method. Most of those were relaxed by a learned potential and then loosely by DFT, which in a few left the potential's cell as it was.", "In our tests the cohesive energies of 22 transition metals missed by 0.4 eV per atom on average, and a compound carries its elements' errors in proportion.", "The states at the Fermi level are averaged over about 0.1 eV.", "A label such as W1 counts that element's sites, in the structure's order.", "The formation energy is relative to bcc Ta and bcc W."], "structure": {"cell": {"a": 2.774, "b": 4.513, "c": 5.293, "beta": 100.1}, "sites": [["Ta", "1a", 0, 0, 0], ["W", "1g", 0.5, 0, 0.5], ["W", "2n", 0.2549, 0.5, 0.7485]], "relaxed_in": "r²SCAN", "before_relaxation": {"source": "a calculated one from the Alexandria database", "space_group": "P2/m", "cell": {"a": 2.792, "b": 4.532, "c": 5.312, "beta": 100.06}, "sites": [["Ta", "1a", 0, 0, 0], ["W", "1g", 0.5, 0, 0.5], ["W", "2n", 0.2544, 0.5, 0.7485]]}}, "values": {"formation_energy_eV_per_atom": -0.078, "energy_above_hull_meV_per_atom": 19, "cohesive_energy_eV_per_atom": 8.04, "band_gap_eV": 0.0, "states_at_fermi_level_per_eV_per_atom": 0.32, "unenhanced_sommerfeld_coefficient_mJ_per_K2_per_mol_of_atoms": 0.75, "density_g_per_cm3": 18.64, "volume_Å3_per_atom": 16.31, "magnetic_order": "none", "formation_energy_with_spin_orbit_eV_per_atom": -0.078, "band_gap_with_spin_orbit_eV": 0.0, "states_at_fermi_level_with_spin_orbit_per_eV_per_atom": 0.34, "dimensions_of_bonding": 3, "is_polar": false, "nearest_neighbours_Å": {"Ta–W": 2.76, "W–W": 2.76}, "neighbours": {"Ta": "12 W (6 at 2.76 to 2.77 and 6 at 3.19 to 3.20 Å) and 2 Ta at 2.77 Å", "W1": "10 W (4 at 2.76, 2 at 2.77 and 4 at 3.20 Å) and 4 Ta (2 at 2.76 and 2 at 3.20 Å)", "W2": "10 W (6 at 2.76 to 2.77 and 4 at 3.17 to 3.23 Å) and 4 Ta (2 at 2.77 and 2 at 3.19 Å)"}, "lowest_mixture_of_other_formulas": [{"formula": "TaW5", "space_group": "Cmmm", "share_of_atoms": 0.5, "formation_energy_eV_per_atom": -0.076, "structure_is_from": "Alexandria"}, {"formula": "TaW2", "space_group": "I4/mmm", "share_of_atoms": 0.5, "formation_energy_eV_per_atom": -0.119, "structure_is_from": "OQMD"}], "energy_above_that_mixture_meV_per_atom": 19}, "notes_on_the_results": {"notes": ["Another structure of this formula, one from OQMD in space group Immm, lies 14 meV per atom below the crystal. That structure has a formation energy of −0.092 eV per atom and 16.3 Å³ per atom, and is listed with 4 atoms in its primitive cell. On its own mesh of k-points, that structure's gap is zero in r²SCAN.", "No lower state came from starting with parallel or opposed spins."]}, "run_times": {"relaxation_and_ground_state": ["The learned potential PET-MAD, first guess at the structure, which DFT may not use (4 atoms): 11 s on 4 vCPUs (Intel Xeon).", "r²SCAN single point, 11 runs: from 5 s (4 atoms, 128 k-points, spin-polarised) to 22 s (8 atoms, 264 k-points, spin-polarised, light settings) on 4 vCPUs (AMD EPYC), summing to 2.2 min.", "r²SCAN single point (8 atoms, 288 k-points, spin-polarised, light settings): 11 s on 16 vCPUs (AMD EPYC).", "r²SCAN relaxation (4 atoms, 520 k-points, 6 steps): 16 s on 4 vCPUs (AMD EPYC).", "r²SCAN relaxation (4 atoms, 3,432 k-points, 6 steps): 25 s on 16 vCPUs (AMD EPYC).", "r²SCAN single point with band energies (4 atoms, 672 k-points, bands at 934 k-points): 8 s on 16 vCPUs (AMD EPYC).", "r²SCAN single point with density of states (4 atoms, 2,304 k-points): 12 s on 16 vCPUs (AMD EPYC).", "r²SCAN+SOC single point with density of states (4 atoms, 2,304 k-points): 34 s on 16 vCPUs (AMD EPYC).", "Together these used 35 vCPU-minutes."]}}